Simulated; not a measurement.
{"material": "P-62m Pd₂Si(10-10) on Pm-3m MgAg(110)", "family": "joints between two conductors", "design": {"substrate": "MgAg", "film": "Pd2Si", "fit": 1}, "method": "One abrupt interface between two stoichiometric slabs in vacuum, at 0 K, with the film strained to the substrate. Indices are on the axes of each space group's standard setting. Each crystal was relaxed beforehand in r²SCAN+rVV10 in VASP. The learned potential PET-MAD ranked its faces and endings, and with D3 chose the arrangement, and but for magnetic metals and some other magnets set the film's thinning and inner displacements and each slab's far face, which DFT holds as they are. r²SCAN+rVV10 in our DFT code (PAW, 480 eV, dipole correction) relaxed up to 6 Å on each side of the interface, and the same atoms of each slab alone, for up to three pairs of endings. The values are those of the pair with the highest work of separation less the cost of its two cuts, which is the potential's less what the bare slabs gain in DFT.", "check_against_measurements": {"summary": "The works were compared with published values for 30 pairs. The 6 pairs of solid elements, whose values rest on estimated surface energies, were 0.27 J/m² off (root mean square), but the 24 of a metal on a carbide, nitride or boride, mostly measured as liquid drops and then raised by 28% (the median by which the solid metals' calculated surface energies exceed their liquids' measured surface tensions), were 1.3 J/m² too high on average, and their differences hardly beat predicting none (1.15 against 1.26 J/m²). The work functions of 41 faces, nearly all of elements, were 0.31 eV off, and 0.11 eV too low on average. Works between other compounds, and the distance, are unchecked. About a fifth of the library was added after this comparison: most of its magnets, ordered alloys and semimetals, every crystal of over 24 atoms, and those with Pr, Nd or a noble gas.", "properties": {"work of separation": {"bar": "missed, with an error in a change of 1.18 J/m², against a bar of 0.45 and 1.44 for predicting no change", "least_change_taken_as_resolved": "1.45 J/m²"}, "contact potential": {"bar": "missed, with an error in a change of 0.41 eV, against a bar of 0.30 and 0.82 for predicting no change", "least_change_taken_as_resolved": "0.45 eV"}}}, "warnings": ["Nothing tests how far the two crystals would react in time, or whether this interface could be grown. Other faces, endings or oxygen contents can give very different values."], "substrate": {"formula": "MgAg", "space_group": "Pm-3m", "lattice_lengths_A": [3.286, 3.286, 3.286], "face": "(110)", "cells_in_the_ending": 1, "outer_planes_before_relaxing": "MgAg, MgAg at 2.3 Å", "on_the_relaxed_bare_face": "each element's outermost atom lies at a depth of 0.0 Å for Mg and 0.2 Å for Ag", "bare_work_function_eV": 4.13}, "film": {"formula": "Pd2Si", "space_group": "P-62m", "lattice_lengths_A": [6.466, 6.466, 3.492], "face": "(10-10)", "cells_in_the_ending": 1, "outer_planes_before_relaxing": "Pd, Si at 0.3 Å, Pd at 0.7 Å, Pd₂Si at 2.2 Å", "on_the_relaxed_bare_face": "each element's outermost atom lies at a depth of 0.0 Å for Pd and 0.3 Å for Si", "note": "The lattice lengths are the unstrained crystal's, and the bare levels the strained film's.", "bare_work_function_eV": 4.74}, "fit": "4 cells of Pd₂Si(10-10) on 6 of MgAg(110), with [1-210] along [001], in 91.6 Å² and 168 atoms; the film is strained by +1.6% and −0.2% in the plane and −0.8% along its normal", "values": {"work_of_separation_J_per_m2": 2.41, "shortest_distance_across_A": 2.49, "contact_potential_eV": 0.61}, "standard_errors": {"work_of_separation_J_per_m2": 0.04, "contact_potential_eV": 0.03, "shortest_distance_across_A": 0.02}, "definitions": {"work_of_separation_J_per_m2": "The energy to part the interface into two relaxed slabs, with the film still strained.", "shortest_distance_across_A": "The shortest distance between an atom of the substrate and one of the film.", "contact_potential_eV": "The film's work function less the substrate's, on the bare faces that join.", "standard_errors": "Rough allowances for tied endings, a field in a slab, charge in r²SCAN's bands or a semimetal's gap on the k-mesh. They aren't statistical, and leave out the method's own error."}, "search": ["the learned potential PET-MAD, with D3's dispersion, relaxed 30 placings of 3 pairs of endings, and has a work of separation of 2.77 J/m² for this one", "MgAg ends, before relaxing and in one cell of its face, in MgAg, MgAg at 2.3 Å", "Pd₂Si ends, before relaxing and in one cell of its face, in Pd, Si at 0.3 Å, Pd at 0.7 Å, Pd₂Si at 2.2 Å"], "other_endings": ["in the same DFT with Pd₂Si ending in Pd, Si at 0.4 Å, Pd at 0.7 Å, Pd at 1.9 Å, which ranks 0.06 J/m² behind: contact potential +0.56 eV and work of separation 2.49 J/m², with a bare work function of 4.69 eV for Pd₂Si and Pd–Mg nearest across (its joined cell's furthest atom, of Pd, moved 0.82 Å)", "in the same DFT with Pd₂Si ending in Pd₂Si, Pd at 1.5 Å, Si at 1.9 Å, Pd at 2.2 Å, which ranks 0.16 J/m² behind: contact potential +0.60 eV and work of separation 2.35 J/m², with a bare work function of 4.73 eV for Pd₂Si and Pd–Mg nearest across (its joined cell's furthest atom, of Pd, moved 0.38 Å)", "another pair of endings ties with the first, in this ranking or in the potential's alone, so its values could have come first"], "bonding": "shortest distance across 2.49 Å (Pd–Mg, the film's atom first); contacts within 1.17 times their covalent radii and 0.7 Å of both atoms' shortest: Pd–Mg 10.9 per nm² at 2.49–3.08 Å, Si–Ag 4.4 per nm² at 2.52–2.80 Å, Pd–Ag 13.1 per nm² at 2.67–3.21 Å, Si–Mg 2.2 per nm² at 2.80 Å", "structure": {"cell_A": [[6.572, 0.0, 0.0], [0.0, 13.941, 0.0], [0.0, 0.0, 40.32]], "symbols": "Mg Ag Mg Ag Mg Ag Mg Ag Mg Ag Mg Ag Mg Ag Mg Ag Mg Ag Mg Ag Mg Ag Mg Ag Mg Ag Mg Ag Mg Ag Mg Ag Mg Ag Mg Ag Mg Ag Mg Ag Mg Ag Mg Ag Mg Ag Mg Ag Mg Ag Mg Ag Mg Ag Mg Ag Mg Ag Mg Ag Pd Si Pd Pd Pd Si Pd Si Pd Pd Si Pd Pd Pd Si Pd Si Pd Pd Si Pd Pd Pd Si Pd Si Pd Pd Si Pd Pd Pd Si Pd Si Pd Pd Si Pd Pd Pd Si Pd Si Pd Pd Si Pd Pd Pd Si Pd Si Pd Pd Si Pd Pd Pd Si Pd Si Pd Pd Si Pd Pd Pd Si Pd Si Pd Pd Si Pd Pd Pd Si Pd Si Pd Pd Si Pd Pd Pd Si Pd Si Pd Pd Si Pd Pd Pd Si Pd Si Pd Pd Si Pd Pd Pd Si Pd Si Pd", "substrate_atoms": 60, "positions_from_the_learned_potential_A": [[0.0, 0.0, 6.94], [1.64, 2.32, 7.16], [0.0, 2.32, 9.38], [1.64, 13.94, 9.3], [0.0, 0.0, 11.64], [1.64, 2.32, 11.64], [6.56, 2.34, 13.97], [1.52, 0.01, 13.91], [6.56, 0.01, 16.57], [1.71, 2.37, 16.22], [0.0, 4.65, 6.94], [1.64, 6.97, 7.16], [0.0, 6.97, 9.38], [1.64, 4.65, 9.3], [0.0, 4.65, 11.64], [1.64, 6.97, 11.64], [0.09, 6.98, 13.93], [1.63, 4.62, 14.0], [6.51, 4.47, 16.33], [1.38, 6.98, 16.57], [0.0, 9.3, 6.94], [1.64, 11.62, 7.16], [0.0, 11.61, 9.38], [1.64, 9.29, 9.3], [0.0, 9.29, 11.64], [1.64, 11.62, 11.64], [6.56, 11.61, 13.96], [1.63, 9.34, 14.01], [6.51, 9.47, 16.32], [1.71, 11.58, 16.21], [3.29, 0.0, 6.94], [4.93, 2.32, 7.16], [3.29, 2.32, 9.38], [4.93, 13.94, 9.3], [3.29, 0.0, 11.64], [4.93, 2.32, 11.64], [3.3, 2.34, 13.9], [5.01, 0.01, 13.97], [3.15, 13.94, 15.96], [4.87, 2.2, 16.21], [3.29, 4.65, 6.94], [4.93, 6.97, 7.16], [3.29, 6.97, 9.38], [4.93, 4.65, 9.3], [3.29, 4.65, 11.64], [4.93, 6.97, 11.64], [3.27, 6.98, 13.98], [4.95, 4.69, 13.94], [3.34, 4.88, 16.21], [5.2, 6.97, 16.18], [3.29, 9.3, 6.94], [4.93, 11.62, 7.16], [3.29, 11.61, 9.38], [4.93, 9.29, 9.3], [3.29, 9.29, 11.64], [4.93, 11.62, 11.64], [3.3, 11.61, 13.9], [4.95, 9.27, 13.94], [3.35, 9.07, 16.22], [4.88, 11.75, 16.21], [3.65, 0.01, 33.38], [2.03, 1.75, 33.11], [6.18, 1.76, 32.9], [1.35, 0.01, 31.41], [3.66, 1.75, 31.26], [5.37, 0.01, 31.46], [6.25, 1.75, 29.93], [2.05, 1.76, 29.52], [4.17, 0.01, 29.13], [0.82, 0.01, 28.04], [5.37, 1.75, 27.7], [2.97, 1.75, 27.32], [4.69, 13.94, 25.85], [0.35, 1.75, 25.85], [2.09, 0.01, 25.85], [2.97, 1.75, 24.38], [5.37, 1.75, 24.0], [0.82, 0.01, 23.66], [4.25, 0.01, 22.63], [2.07, 1.77, 22.19], [6.27, 1.78, 21.74], [1.37, 0.01, 20.34], [3.7, 1.67, 20.46], [5.51, 0.01, 20.24], [6.3, 1.85, 18.66], [2.14, 1.6, 18.58], [4.05, 0.02, 18.27], [3.65, 3.5, 33.38], [2.03, 5.24, 33.11], [6.18, 5.24, 32.9], [1.35, 3.5, 31.41], [3.66, 5.24, 31.26], [5.37, 3.5, 31.46], [6.25, 5.24, 29.93], [2.05, 5.24, 29.52], [4.17, 3.49, 29.13], [0.82, 3.5, 28.04], [5.37, 5.24, 27.7], [2.97, 5.24, 27.32], [4.69, 3.48, 25.85], [0.35, 5.23, 25.85], [2.09, 3.49, 25.85], [2.97, 5.24, 24.38], [5.37, 5.24, 24.0], [0.82, 3.5, 23.66], [4.16, 3.48, 22.56], [2.04, 5.23, 22.19], [6.23, 5.21, 21.75], [1.37, 3.49, 20.3], [3.63, 5.23, 20.45], [5.36, 3.49, 20.24], [6.1, 5.31, 18.76], [1.94, 5.21, 18.61], [3.67, 3.45, 18.35], [3.65, 6.98, 33.38], [2.03, 8.72, 33.11], [6.18, 8.73, 32.9], [1.35, 6.98, 31.41], [3.66, 8.72, 31.26], [5.37, 6.98, 31.46], [6.25, 8.72, 29.93], [2.05, 8.73, 29.52], [4.17, 6.98, 29.13], [0.82, 6.98, 28.04], [5.37, 8.72, 27.7], [2.97, 8.72, 27.32], [4.69, 6.97, 25.85], [0.35, 8.72, 25.85], [2.09, 6.98, 25.85], [2.97, 8.72, 24.38], [5.37, 8.72, 24.0], [0.82, 6.98, 23.66], [4.17, 6.98, 22.58], [2.03, 8.75, 22.19], [6.23, 8.75, 21.75], [1.33, 6.98, 20.36], [3.62, 8.73, 20.45], [5.3, 6.98, 20.32], [6.1, 8.66, 18.76], [1.94, 8.76, 18.61], [3.57, 6.99, 18.31], [3.65, 10.47, 33.38], [2.03, 12.21, 33.11], [6.18, 12.21, 32.9], [1.35, 10.47, 31.41], [3.66, 12.21, 31.26], [5.37, 10.47, 31.46], [6.25, 12.21, 29.93], [2.05, 12.21, 29.52], [4.17, 10.46, 29.13], [0.82, 10.47, 28.04], [5.37, 12.21, 27.7], [2.97, 12.21, 27.32], [4.69, 10.45, 25.85], [0.35, 12.2, 25.85], [2.09, 10.46, 25.85], [2.97, 12.21, 24.38], [5.37, 12.21, 24.0], [0.82, 10.47, 23.66], [4.16, 10.48, 22.56], [2.07, 12.2, 22.19], [6.27, 12.18, 21.74], [1.37, 10.48, 20.3], [3.7, 12.29, 20.46], [5.35, 10.47, 20.24], [6.3, 12.13, 18.66], [2.14, 12.38, 18.57], [3.66, 10.51, 18.35]], "relaxed_positions_A": [[0.0, 0.0, 6.94], [1.64, 2.32, 7.16], [0.0, 2.32, 9.38], [1.64, 13.94, 9.3], [0.0, 0.0, 11.64], [1.64, 2.32, 11.64], [6.55, 2.32, 14.01], [1.52, 0.0, 13.91], [6.55, 0.01, 16.61], [1.72, 2.4, 16.25], [0.0, 4.65, 6.94], [1.64, 6.97, 7.16], [0.0, 6.97, 9.38], [1.64, 4.65, 9.3], [0.0, 4.65, 11.64], [1.64, 6.97, 11.64], [0.07, 6.97, 13.97], [1.6, 4.61, 14.02], [6.49, 4.45, 16.39], [1.4, 6.97, 16.55], [0.0, 9.3, 6.94], [1.64, 11.62, 7.16], [0.0, 11.61, 9.38], [1.64, 9.29, 9.3], [0.0, 9.29, 11.64], [1.64, 11.62, 11.64], [6.55, 11.63, 14.01], [1.61, 9.33, 14.02], [6.49, 9.49, 16.38], [1.71, 11.54, 16.26], [3.29, 0.0, 6.94], [4.93, 2.32, 7.16], [3.29, 2.32, 9.38], [4.93, 13.94, 9.3], [3.29, 0.0, 11.64], [4.93, 2.32, 11.64], [3.29, 2.35, 13.93], [4.98, 0.0, 14.02], [3.1, 13.94, 16.01], [4.83, 2.17, 16.28], [3.29, 4.65, 6.94], [4.93, 6.97, 7.16], [3.29, 6.97, 9.38], [4.93, 4.65, 9.3], [3.29, 4.65, 11.64], [4.93, 6.97, 11.64], [3.27, 6.97, 14.01], [4.96, 4.68, 13.96], [3.33, 4.86, 16.23], [5.2, 6.97, 16.25], [3.29, 9.3, 6.94], [4.93, 11.62, 7.16], [3.29, 11.61, 9.38], [4.93, 9.29, 9.3], [3.29, 9.29, 11.64], [4.93, 11.62, 11.64], [3.29, 11.6, 13.93], [4.96, 9.27, 13.95], [3.33, 9.08, 16.23], [4.85, 11.78, 16.28], [3.68, 0.01, 33.43], [2.06, 1.76, 33.17], [6.21, 1.76, 32.96], [1.37, 0.01, 31.46], [3.69, 1.75, 31.31], [5.39, 0.01, 31.52], [6.28, 1.76, 29.99], [2.08, 1.76, 29.57], [4.2, 0.01, 29.19], [0.85, 0.01, 28.1], [5.4, 1.76, 27.75], [3.0, 1.75, 27.37], [4.72, 13.94, 25.9], [0.38, 1.75, 25.91], [2.12, 0.01, 25.9], [3.0, 1.76, 24.43], [5.4, 1.75, 24.06], [0.84, 0.01, 23.71], [4.31, 0.01, 22.67], [2.1, 1.78, 22.25], [6.31, 1.78, 21.78], [1.4, 0.01, 20.36], [3.7, 1.7, 20.51], [5.5, 0.01, 20.31], [6.29, 1.81, 18.74], [2.13, 1.62, 18.61], [4.0, 0.02, 18.34], [3.68, 3.5, 33.43], [2.06, 5.24, 33.17], [6.21, 5.24, 32.96], [1.37, 3.5, 31.46], [3.69, 5.24, 31.31], [5.39, 3.5, 31.52], [6.28, 5.24, 29.99], [2.08, 5.25, 29.57], [4.2, 3.5, 29.19], [0.85, 3.5, 28.1], [5.4, 5.24, 27.75], [3.0, 5.24, 27.37], [4.72, 3.49, 25.9], [0.38, 5.23, 25.91], [2.12, 3.5, 25.9], [3.0, 5.24, 24.43], [5.4, 5.24, 24.06], [0.84, 3.5, 23.71], [4.23, 3.48, 22.62], [2.07, 5.23, 22.25], [6.27, 5.22, 21.79], [1.4, 3.49, 20.35], [3.65, 5.24, 20.5], [5.37, 3.5, 20.29], [6.13, 5.31, 18.82], [1.96, 5.21, 18.65], [3.68, 3.47, 18.39], [3.68, 6.98, 33.43], [2.06, 8.73, 33.17], [6.21, 8.73, 32.96], [1.37, 6.98, 31.46], [3.69, 8.73, 31.31], [5.39, 6.98, 31.52], [6.28, 8.73, 29.99], [2.08, 8.73, 29.57], [4.2, 6.98, 29.19], [0.85, 6.98, 28.1], [5.4, 8.73, 27.75], [3.0, 8.73, 27.37], [4.72, 6.97, 25.9], [0.38, 8.72, 25.91], [2.12, 6.98, 25.9], [3.0, 8.73, 24.43], [5.4, 8.72, 24.06], [0.84, 6.98, 23.71], [4.25, 6.98, 22.65], [2.07, 8.74, 22.25], [6.27, 8.75, 21.79], [1.37, 6.98, 20.42], [3.65, 8.73, 20.5], [5.32, 6.98, 20.38], [6.13, 8.66, 18.82], [1.96, 8.75, 18.65], [3.56, 6.98, 18.37], [3.68, 10.47, 33.43], [2.06, 12.21, 33.17], [6.21, 12.21, 32.96], [1.37, 10.47, 31.46], [3.69, 12.21, 31.31], [5.39, 10.47, 31.52], [6.28, 12.21, 29.99], [2.08, 12.22, 29.57], [4.2, 10.47, 29.19], [0.85, 10.47, 28.1], [5.4, 12.21, 27.75], [3.0, 12.21, 27.37], [4.72, 10.46, 25.9], [0.38, 12.2, 25.91], [2.12, 10.47, 25.9], [3.0, 12.21, 24.43], [5.4, 12.21, 24.06], [0.84, 10.47, 23.71], [4.23, 10.48, 22.62], [2.1, 12.19, 22.25], [6.31, 12.19, 21.78], [1.4, 10.47, 20.35], [3.7, 12.26, 20.5], [5.37, 10.47, 20.29], [6.29, 12.16, 18.74], [2.13, 12.34, 18.61], [3.67, 10.49, 18.39]], "largest_force_eV_per_A": 0.019}, "run_times": ["structure search with the learned potential PET-MAD and D3 (168 atoms): 230 s on 16 vCPUs (AMD EPYC).", "r²SCAN+rVV10 relaxation of a slab in our DFT code, 7 runs (60 to 168 atoms): 142 to 2,366 s each on 16 vCPUs (Intel Xeon).", "r²SCAN+rVV10 single point of a slab in our DFT code, 7 runs (60 to 168 atoms): 59 to 680 s each on 16 vCPUs (Intel Xeon)."]}